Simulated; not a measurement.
{"formula": "NaAsP2O8", "space_group": "C2/m", "property": "orbital make-up of the electronic states", "method": {"name": "r²SCAN, with Löwdin's projections of the states", "program": "our DFT code", "known_error": "In our tests on 61 crystals, our DFT code and VASP agreed within 0.05 eV on a centre and 1 point on a share nine times in ten, but another choice of orbitals often changes a share by 10 to 60% of itself, and typically moves a centre by 0.1 eV, or by 0.3 for an early metal's d and 0.7 for a metal's p."}, "notes": ["Our DFT code projects the states on free atoms' orbitals, made orthogonal by Löwdin's method, and our own script averages over energy, so counts and shares are approximate.", "A shell's centre is the mean energy of the middle 80% of its filled states, over all its element's atoms, and its marks are the means around their 10% and 90% points. Its count includes its share of the bonds, so a formally empty shell has one too.", "Energies are from the valence-band top, and states are counted down to −12 eV, or −17 for As 4s. A shell may have gaps between its marks, so its centre is a mean and needn't be a level. Weight in a distant band can pull a mark far out, and the centre too.", "The shares of the highest filled and the lowest empty state are means over any states that are degenerate with them. Those within 0.3 eV can differ, since a flatter band nearby can outweigh that state.", "The rest of the states lies in shells that aren't named, such as most elements' outer s, or in no orbital, as between the atoms. Most metals' empty p shells aren't projected on, so their neighbours' counts and shares take in part of that weight.", "The remaining notes are on the crystal's structure and ground state.", "The gap in r²SCAN is typically 20 to 30% too narrow, by our tests."], "caution": "Some of these results are doubtful; see the notes after them.", "structure": {"cell": {"a": 7.706, "b": 5.03, "c": 7.234, "beta": 91.84}, "sites": [["Na", "2a", 0, 0, 0], ["As", "2c", 0, 0, 0.5], ["P", "4i", 0.3595, 0, 0.7097], ["O", "4i", 0.2309, 0, 0.5393], ["O", "4i", 0.2898, 0, 0.8961], ["O", "8j", 0.021, 0.2497, 0.3181]], "relaxed_in": "r²SCAN", "starting_structure": "a calculated one from the Alexandria database"}, "values": {"filled_shells": {"As 4s": {"electrons_per_atom": 0.6, "centre_eV": -12.02, "lower_mark_eV": -13.2, "upper_mark_eV": -5.9}, "As 4p": {"electrons_per_atom": 1.2, "centre_eV": -8.24, "lower_mark_eV": -10.0, "upper_mark_eV": -4.2}, "P 3p": {"electrons_per_atom": 1.1, "centre_eV": -5.5, "lower_mark_eV": -8.8, "upper_mark_eV": -1.9}, "O 2p": {"electrons_per_atom": 4.9, "centre_eV": -3.23, "lower_mark_eV": -7.6, "upper_mark_eV": -0.8}}, "shares_within_0.3_eV_of_the_valence_band_top_percent": {"O 2p": 97, "P 3p": 1, "the rest": 2}, "shares_within_0.3_eV_of_the_conduction_band_bottom_percent": {"As 4s": 39, "O 2p": 34, "P 3p": 8, "the rest": 20}, "shares_of_the_highest_filled_state_percent": {"O 2p": 98, "P 3p": 1, "the rest": 1}, "shares_of_the_lowest_empty_state_percent": {"As 4s": 41, "O 2p": 31, "P 3p": 11, "the rest": 17}}, "ground_state": {"method": "r²SCAN", "program": "our DFT code", "energy_above_hull_meV_per_atom": 17, "magnetic_order": "none"}, "notes_on_the_results": {"notes": ["What a shell has below the lowest energy that is counted, as in the 2s bands of N, O and F, is left out, so its count can be short. That limit may run through a band here, so the marks and centres of As 4p may depend on it."]}, "run_times": {"this_property": ["Our DFT code, r²SCAN single point with density of states (12 atoms, 144 k-points, 1,352-point k-mesh for the density of states): 26 s on 16 vCPUs (Intel Xeon)."]}}